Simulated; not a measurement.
{"fragment": "MoF5", "formula": "MoF5", "face": "Mo(110)", "about": "Part of a network of reactions for the thermal atomic layer deposition of Mo on itself. The slab was cut from the crystal at rev-vdW-DF2's lattice (a = 3.149 Å), and is 6.7 Å thick, with its lowest 50% of atoms held. In rev-vdW-DF2's tests of this slab with Cl, CO and an adatom, a finer k-mesh than the energies' moved an energy of adsorption by up to 0.03 eV (1.5%), a wider cell (where the site was the same) by 0.02 eV (0.8%), and more held layers by 0.02 eV (0.9%), where the percentages are of those energies' mean size. ", "method": "Plane-wave PAW DFT. rev-vdW-DF2 made the structures and vibrations, from starts that learned potentials proposed, and r²SCAN+rVV10, optB88-vdW and RPBE are single points on those structures. optB88-vdW is close kin to rev-vdW-DF2, so their agreement shows little, and RPBE has no dispersion, so it binds large fragments too weakly. A star marks what is adsorbed. Each fragment is alone in its cell on a clean face, where a film that grows is crowded and rough. Energies are electronic, with no zero-point energy unless they say so. The slab is Mo64, with its lowest 32 atoms held, in a cell of 1.12 nm² by 25 Å, with a dipole correction. Its k-mesh is 2×2 shifted for structures and 3×3 for energies, which are extrapolated from a Gaussian smearing of 0.2 eV. Each energy had a search for lower electronic states. rev-vdW-DF2's also tested for a magnet, and the other methods have spin only where it found one. Free molecules and solids were relaxed in rev-vdW-DF2 too, in cells and meshes of their own, and each method has one cutoff for them and the slab. Atoms count as bonded within 1.22 times the sum of their covalent radii plus 0.1 Å, and hollows of different stacking aren't told apart. Wavenumbers are with the slab held still, so by the reduced mass the stretch of a bond to one of its atoms is too low, by up to about half where that atom is much the lighter.", "search": "The learned potential PET-MAD relaxed 64 starts, which were made by bringing the free molecule down onto the face, and as that could put its centre on the slab, 48 more that were docked. It then tried 32 changes to the lowest. Another learned potential relaxed 96 more starts. DFT relaxed 5 of the proposed structures.", "known_errors": ["Against 9 binding energies of H, O and small molecules on Ru, Rh and Ir, derived from measurements, the mean absolute error was 0.33 eV (29% of the mean size) in rev-vdW-DF2, 0.49 (43%) in r²SCAN+rVV10, 0.33 (29%) in optB88-vdW and 0.29 (25%) in RPBE. In rev-vdW-DF2, all of them were too strong. RPBE's error is mostly that of NH₃ and two alkanes, which it binds too weakly or not at all. In rev-vdW-DF2, 7 differences between them of over 0.2 eV (0.61 on average) were 25% off, and 100% had the right sign. So rev-vdW-DF2 missed our pass mark (0.2 eV and 25%, with differences under 50% off and 85% right in sign). Trends between faces are barely tested. No measured case had a halogen, a precursor or a large ligand, or was on Mo or a compound.", "In all 26 whole reactions that were checked against tabulated enthalpies (of metal halides, carbonyls and RuO₄), all four methods put the way from the gaseous precursor to the film too far uphill, by a mean 1.6 to 1.9 eV a molecule (47% to 57% of the mean size). Their spread doesn't show this error, and how it's shared among the steps is unknown.", "A random 75 early fragments were searched again, about three times as hard and from another seed. In rev-vdW-DF2 that found a state over 0.1 eV lower (3% of a mean formation energy) in 6 of them, by at most 0.8 eV. The larger ones among them had had about 50 to 65 starts on PET-MAD, where later ones have 112."], "first_starts_that_became_something_else_on_PET-MAD": {"MoF4* + F*": 53, "MoF2* + 3 F*": 2}, "adsorption_energy_eV": {"reaction": "MoF5(g) → MoF5*", "unpaired_electrons_in_the_gas": 1, "rev-vdW-DF2": -4.0, "r²SCAN+rVV10": -4.52, "optB88-vdW": -4.08, "RPBE": -2.62, "range": "1.90 eV, 50% of their mean size (0.52 eV without RPBE)", "signs": "agree"}, "formation_energy_eV": {"reaction": "Mo(solid) + 5 HF(g) → MoF5* + 2.5 H2(g)", "rev-vdW-DF2": -4.62, "r²SCAN+rVV10": -5.37, "optB88-vdW": -5.11, "RPBE": -3.29, "range": "2.08 eV, 45% of their mean size (0.75 eV without RPBE)", "signs": "agree"}, "desorption": {"about": "Whole, by detailed balance with an ideal gas, assuming that every collision sticks with no barrier, on 15 sites a nm². It may react sooner. The adsorbate's atoms vibrate harmonically on a rigid slab, with imaginary modes and those under 50 cm⁻¹ raised to that, which understates the entropy of what is loosely bound.", "°C": [200, 300, 400], "rev-vdW-DF2_zero_point_change_on_adsorbing_eV": 0.01, "free_energy_of_adsorption_at_10_Pa_eV": {"rev-vdW-DF2": [-2.54, -2.25, -1.96], "r²SCAN+rVV10": [-3.06, -2.76, -2.47], "optB88-vdW": [-2.62, -2.33, -2.04], "RPBE": [-1.16, -0.86, -0.57]}, "log10_rate_constant_per_s": {"rev-vdW-DF2": [-23.3, -16.0, -11.0], "r²SCAN+rVV10": [-28.8, -20.6, -14.8], "optB88-vdW": [-24.1, -16.7, -11.6], "RPBE": [-8.6, -3.9, -0.6], "range": [20.2, 16.7, 14.2], "range_without_RPBE": [5.5, 4.6, 3.8]}}, "in_rev-vdW-DF2": {"bonded": "Mo to 4 Mo; F to 1 Mo (×4)", "bonds_to_the_slab_Å": {"Mo1–Mo(s)": [2.65, 2.65, 2.94, 2.95], "F2–Mo(s)": [2.13], "F3–Mo(s)": [2.14], "F5–Mo(s)": [2.14], "F6–Mo(s)": [2.13]}, "own_bonds_Å": {"Mo1–F2": 2.04, "Mo1–F3": 2.03, "Mo1–F4": 1.91, "Mo1–F5": 2.03, "Mo1–F6": 2.04}, "bader_charge_e": -1.51, "bader_charges_e": {"Mo1": 1.76, "F2": -0.67, "F3": -0.67, "F4": -0.6, "F5": -0.67, "F6": -0.67}, "work_function_eV": {"clean": 4.84, "with_it": 5.85}, "d_band_centre_of_the_bonded_atoms_when_clean_eV": -0.21, "moment_of_the_cell_μB": 0.69, "largest_move_of_a_slab_atom_Å": 0.13, "wavenumbers_cm-1": "76 78 89 113 144 149 156 187 192 297 298 311 317 435 454 457 487 597", "structure_Å": "Mo1 0.00 0.00 2.11; F2 1.66 -1.18 2.24; F3 -1.17 -1.65 2.18; F4 0.00 0.00 4.02; F5 1.17 1.65 2.18; F6 -1.66 1.18 2.24; Mo(s) 1.77 -1.25 0.12; Mo(s) 0.97 1.37 0.07; Mo(s) -0.97 -1.37 0.07; Mo(s) -1.77 1.25 0.12"}, "doubts": ["Some of these results are doubtful; see the notes after them."], "notes_on_the_results": {"doubts": ["In DFT 4 of its 5 starts didn't stay whole, and the lowest of those became MoF4* + F*, so this minimum may be a high and short-lived one, whose energy is no guide to how strongly the face binds it."]}, "run_times": ["a search for a fragment's poses with the learned potential PET-MAD (70 atoms): 391 s on 16 vCPUs (AMD EPYC).", "relaxations with a learned potential, and not DFT (70 atoms): 16 s on one shared H100.", "rev-vdW-DF2 relaxation of a slab, 6 runs (64 to 70 atoms): 29 to 474 s each on 16 vCPUs (AMD EPYC).", "rev-vdW-DF2 single point on a slab, with a search for lower electronic states, 3 runs (64 to 70 atoms): 20 to 281 s each on 16 vCPUs (AMD EPYC).", "r²SCAN+rVV10 single point on a slab, with a search for lower electronic states, 2 runs (64 to 70 atoms): 166 to 286 s each on 16 vCPUs (AMD EPYC).", "optB88-vdW single point on a slab, with a search for lower electronic states, 2 runs (64 to 70 atoms): 41 to 212 s each on 16 vCPUs (AMD EPYC).", "RPBE single point on a slab, with a search for lower electronic states, 2 runs (64 to 70 atoms): 45 to 158 s each on 16 vCPUs (AMD EPYC).", "rev-vdW-DF2 force constants of an adsorbate by finite differences in the DFT code (70 atoms): 653 s on 16 vCPUs (AMD EPYC)."]}